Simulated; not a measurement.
{"material": "amorphous Si₅₂Mg₃₇Al₁₁ oxide", "nominal_atomic_percent": {"Al": 4.27, "Mg": 14.37, "O": 61.17, "Si": 20.19}, "how_its_cells_were_made": "The learned potential PET-MAD-S 1.6 cooled 6 melts of about 98 atoms (starting temperature 3900 to 4300 K) at 86 to 95 K/ps, with its pressure corrected to DFT's, to 45% of their starting temperature, and then to 300 K in a few ps. VASP, in r²SCAN+rVV10 without spin, then relaxed each glass's atoms and volume at 0 K. Springs kept the hot anions from pairing. So fast a quench leaves more disorder than a real glass has, and the composition may really crystallise or unmix.", "cell": "Number 5 of 6. One cell's values scatter about the glass's.", "atoms_in_the_cell": {"Al": 4, "Mg": 14, "O": 60, "Si": 20}, "structure": {"method": "A learned potential's quench, last relaxed in r²SCAN+rVV10 by our DFT code.", "cubic_cell_side_angstrom": 10.814, "positions_angstrom": {"Al": [[4.67, 5.57, 2.28], [5.84, 7.61, 8.95], [8.46, 7.03, 0.1], [0.18, 0.5, 0.91]], "Mg": [[8.55, 1.59, 8.12], [3.37, 9.53, 6.43], [5.18, 0.78, 4.01], [10.33, 4.17, 3.6], [2.51, 6.4, 4.91], [7.7, 9.48, 9.9], [9.8, 8.68, 2.04], [4.74, 8.49, 4.01], [3.95, 3.67, 5.04], [0.73, 10.77, 8.5], [0.47, 8.46, 10.1], [1.45, 6.08, 1.26], [2.6, 3.13, 2.4], [8.25, 2.09, 4.36]], "O": [[5.86, 4.48, 1.61], [7.85, 8.78, 3.04], [7.92, 6.57, 4.49], [6.95, 2.15, 0.95], [9.42, 0.3, 4.89], [3.57, 4.59, 3.29], [7.84, 2.01, 6.33], [3.18, 8.53, 0.87], [7.7, 0.65, 9.61], [2.19, 10.13, 2.52], [9.48, 1.28, 0.52], [10.57, 9.08, 5.82], [0.88, 2.0, 8.1], [3.55, 6.01, 0.96], [9.59, 3.79, 0.75], [8.39, 6.65, 1.84], [0.61, 5.27, 4.93], [7.32, 4.15, 10.18], [0.83, 7.84, 2.03], [7.47, 10.4, 1.06], [8.36, 4.05, 4.04], [9.31, 5.83, 9.98], [4.74, 4.51, 7.99], [3.42, 1.6, 3.21], [1.68, 6.91, 10.33], [10.4, 10.56, 2.47], [0.92, 4.37, 1.99], [6.51, 4.76, 5.91], [4.22, 7.48, 9.47], [7.92, 9.38, 6.19], [2.41, 0.18, 7.31], [0.62, 4.47, 7.5], [9.42, 8.51, 0.07], [2.63, 2.65, 6.02], [4.09, 5.61, 5.78], [7.18, 0.71, 3.47], [5.79, 6.9, 2.95], [5.42, 2.37, 5.21], [5.44, 9.85, 2.84], [9.68, 0.08, 7.57], [2.15, 7.98, 6.1], [10.71, 6.83, 7.0], [1.1, 2.01, 1.25], [5.89, 0.21, 6.42], [3.05, 7.67, 3.4], [5.93, 2.26, 8.0], [3.64, 10.36, 4.69], [9.52, 3.29, 8.95], [5.24, 8.66, 5.93], [6.98, 7.62, 10.26], [3.34, 2.32, 8.56], [4.95, 3.17, 10.32], [6.36, 9.21, 8.32], [1.19, 0.66, 4.44], [10.13, 2.24, 3.48], [9.12, 4.97, 6.31], [0.74, 10.38, 10.43], [6.1, 6.64, 7.56], [0.94, 3.79, 10.13], [0.8, 8.86, 8.24]], "Si": [[2.42, 1.79, 7.31], [0.34, 3.38, 0.8], [7.42, 7.13, 3.05], [6.38, 9.49, 6.71], [10.54, 0.72, 3.79], [7.93, 1.02, 0.34], [0.35, 3.42, 8.66], [6.24, 3.52, 0.43], [3.24, 7.24, 10.68], [8.91, 4.31, 10.16], [0.72, 8.19, 6.81], [5.33, 5.48, 6.81], [9.38, 10.11, 6.19], [4.73, 3.09, 8.72], [10.68, 5.37, 6.38], [2.6, 0.3, 3.74], [6.98, 10.17, 2.63], [2.31, 8.55, 2.25], [7.92, 5.08, 5.2], [6.25, 1.8, 6.47]]}}, "density": {"method": "The volume that VASP's r²SCAN+rVV10 gave after the learned potential's quench.", "known_error": "It was 4% from the measured density (root mean square) in 45 oxide glasses and dense films.", "g_per_cm3": 2.59}, "thermal_conductivity": {"method": "Calculated by the harmonic theory of Allen and Feldman, in r²SCAN+rVV10 without spin, by our plane-wave PAW DFT code. That relaxed the cell's atoms again at its volume, to 0.003 eV/Å, and found its force constants by perturbation theory, at 500 eV and Γ. They were interpolated to 4×4×4 wavevectors, with the long-ranged forces of the Born charges. A mode's diffusivity sums its couplings to the others by the heat flux, and we gave that sum's delta function a Gaussian's standard deviation of 1.5 meV, which is four spacings of the lower half of the modes. The modes have Bose–Einstein statistics, and the structure is frozen at every temperature. Anharmonicity, the long free paths of sound waves, any electrons' heat and a film's interfaces are left out.", "known_error": "It usually reads low, and it failed its check on films. For about 55 bulk oxide glasses at room temperature, it gave a median 0.8 of the measured value, and 0.65 to 1.1 for eight in ten. About a quarter of those were measured as diffusivities, which we multiplied by our own heat capacities. For 19 oxide and nitride films the median was 0.8 too, but that range was 0.5 to 1.6, and it predicted the changes between one laboratory's films no better than assuming none. In–Zn and In–Ga–Zn oxides read 0.45 to 0.75, and no oxide of Hf or Zr could be checked. Other temperatures are nearly unchecked, and the cold values can be much lower still, as Si₃N₄'s was at 100 K.", "at_300_k_w_per_m_k": 1.02, "along_x_y_and_z_at_300_k_w_per_m_k": [1.01, 1.12, 0.927], "by_temperature_w_per_m_k": {"100 K": 0.496, "150 K": 0.705, "200 K": 0.849, "250 K": 0.949, "300 K": 1.02, "400 K": 1.12, "500 K": 1.17, "600 K": 1.21}}, "dielectric_response": {"method": "Perturbation theory in r²SCAN+rVV10 by our DFT code, on a shifted 2×2×2 mesh, with the ions' part from the harmonic modes at Γ. One soft mode can dominate that part in a cell.", "known_error": "These weren't themselves checked against measurements. In 356 oxide cells both constants were a median 2% above those of a method in VASP, whose static constant erred by about 25% against measured oxides. That one was 1.6 to 1.8 times too high for five of nine films with much La or Zr, and only 0.4 to 0.6 of the four highest measured constants, those of Nb₂O₅, SrTa₂O₆, LaLuO₃ and a bismuth borate.", "electronic_dielectric_constant": 2.43, "static_dielectric_constant": 5.79, "mean_born_charges_e": {"Al": 2.62, "Mg": 2.0, "O": -1.67, "Si": 3.09}}, "run_times": ["r²SCAN+rVV10 relaxation, perturbation theory with a field and Allen–Feldman sums in our DFT code (98 atoms): 365 s on 16 vCPUs (AMD EPYC)."]}